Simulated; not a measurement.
{"formula": "Mg14CrVO16", "space_group": "P4/mmm", "property": "refractive index and optical absorption", "method": {"name": "r²SCAN+U by independent particles, moved to HSE06's gap, without excitons, local fields, phonons or spin–orbit coupling", "program": "dft", "known_error": "We have no test on magnets, and in our tests on 54 other crystals with direct gaps over 1.2 eV, it missed the refractive index measured below the gap by 3% on average."}, "notes": ["The onsets share the error of HSE06's gap. In our tests on 44 magnetic insulators of 3d metals, HSE06 missed the measured gap, mostly an edge of absorption, by 0.7 eV on average, and was usually too wide.", "The remaining notes are on the crystal's structure and ground state.", "In our tests on oxides, the gap in r²SCAN with a U missed measured ones by 0.5 eV on average, and was about as often too wide as too narrow.", "r²SCAN+U can choose the wrong magnetic order, or give one to a crystal that really has none."], "caution": "Some of these results are doubtful; see the notes after them.", "structure": {"cell": {"a": 8.494, "c": 4.191}, "sites": [["Mg", "2e", 0, 0.5, 0.5], ["Mg", "4k", 0.2503, 0.2503, 0.5], ["Mg", "4l", 0.2537, 0, 0], ["Mg", "4n", 0.2495, 0.5, 0], ["Cr", "1b", 0, 0, 0.5], ["V", "1d", 0.5, 0.5, 0.5], ["O", "1a", 0, 0, 0], ["O", "1c", 0.5, 0.5, 0], ["O", "2f", 0, 0.5, 0], ["O", "4j", 0.2497, 0.2497, 0], ["O", "4m", 0.2582, 0, 0.5], ["O", "4o", 0.2465, 0.5, 0.5]], "relaxed_in": "r²SCAN+U (U = 1 eV on Cr and 1 eV on V)", "starting_structure": "a calculated one from the Materials Project"}, "values": {"refractive_index_at_long_wavelengths": 1.72, "electronic_permittivity": 2.96, "refractive_index_at_589_nm": 1.74, "refractive_index_at_589_nm_by_polarisation": {"across c": 1.73, "along c": 1.74}, "birefringence_at_long_wavelengths": 0.009, "birefringence_at_589_nm": 0.01, "abbe_number": 62, "onset_of_direct_absorption_at_1_per_μm_eV": 4.75, "onset_above_band_gap_eV": 1.9, "onset_of_direct_absorption_at_10_per_μm_eV": 6.13, "direct_absorption_at_589_nm_per_μm": 0, "efficiency_of_an_ideal_solar_cell_0.5_μm_thick_by_direct_absorption_percent": 0.2}, "ground_state": {"method": "r²SCAN+U", "program": "dft", "energy_above_hull_meV_per_atom": 45, "magnetic_order": "antiferromagnetic"}, "notes_on_the_results": {"notes": ["Every transition is moved up by 1.68 eV, which makes the least direct gap 2.90 eV, as in HSE06. The band gap in HSE06 is 2.85 eV, and without phonons nothing is absorbed between the two. The calculated cell, of 64 atoms, is nearly 32 copies of a smaller one, whose bands it folds together, so the least direct gap here may be an indirect gap of that smaller cell.", "The transition across r²SCAN+U's least direct gap is forbidden or nearly so: its Kane energy 2|p|²/m is under 0.01 eV. No transition at that point up to 3.0 eV higher has a mean Kane energy of 1 eV.", "Direct absorption that is under 1 per μm, but can still matter in a thick piece, begins at the least direct gap of 2.90 eV.", "Some polarisation reaches 1 per μm at 4.73 eV, but from 4.81 to 5.59 eV none does, and only at 6.04 eV do they all. By axis, it is first reached at 4.73 eV across c and 6.04 eV along c. In between, the strongest absorption falls back to 0.34 per μm, at 4.89 eV.", "Up to 10 eV, the mean ε₂, smoothed by 0.1 eV, has peaks of 0.67 at 6.2 eV and 0.58 at 7.1 eV.", "Sunlight (AM1.5G) offers 2.8 mA/cm² above the band gap of 2.85 eV, of which a film 500 nm thick on a mirror, with no reflection at its front, absorbs 0.1 by direct transitions. With only the radiative loss of a perfect absorber with that gap, a film's efficiency would be 0.2%. That is as uncertain as the absorption near the edge.", "The shift exceeds the gap that it corrects, so the strength of the absorption near the edge is uncertain. Where that absorption is strong, the index is uncertain too, even at long wavelengths. In a magnet one shift for all transitions is crude, and those within an ion's own shell, which colour many such crystals, are missing.", "A weaker band lies below the main absorption, and the onset at 1 per μm may be either's.", "The remaining notes are on the crystal's structure and ground state.", "The lowest calculated mixture of competing phases rests on the fitted energy of Cr, with which that metal's compounds are usually off by 0.1 eV for each of its atoms, and seldom by over 0.3. Alloys and other metal-rich compounds of Cr are left out in r²SCAN+U, and one of them might lower the mixture."]}, "run_times": {"this_property": ["HSE06 single point with band energies (64 atoms, 8 k-points, bands at 3 k-points, spin-polarised): 62 s on 32 vCPUs (Intel Xeon).", "r²SCAN+U single point with independent-particle optics (64 atoms, 72 k-points, 36-point k-mesh for the optics, 433 bands, k·p interpolation between the k-points, spin-polarised): 2.4 min on 16 vCPUs (AMD EPYC).", "r²SCAN+U single point with independent-particle optics (64 atoms, 72 k-points, 1 k-point for the optics, 96 empty bands, spin-polarised): 1.8 min on 16 vCPUs (Intel Xeon).", "Together these used 1.7 vCPU-hours."]}}